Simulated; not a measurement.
{"formula": "Ta3TeBr4Cl3", "space_group": "P3m1", "property": "refractive index and optical absorption", "method": {"name": "r²SCAN+rVV10 by independent particles, moved to HSE06's gap, without excitons, local fields, phonons or spin–orbit coupling", "program": "dft", "known_error": "In our tests on 54 crystals with direct gaps over 1.2 eV, it missed the refractive index measured below the gap by 3% on average, while Abbe numbers were about a quarter too high, and absorption near the edge was often only half the measured."}, "notes": ["Local fields would lower the index and the absorption most for light polarised perpendicular to its layers. In our tests on four layered semiconductors, that index less the one within the layers was 0.2 to 0.6 too high, so a large birefringence may be half the real one, and a small one many times too small or of the wrong sign. If p, d or f levels of Te form a band edge, spin–orbit coupling mixes them, which can brighten a weak or forbidden transition, though not one that parity forbids, and can shrink the spread between polarisations.", "The onsets share the error of HSE06's gap. We have no test on such crystals, and in our tests on other compounds of early transition metals HSE06 was usually wider than the measured gap, mostly an edge of absorption, by 0.4 to 1.0 eV."], "caution": "Some of these results are doubtful; see the notes after them.", "structure": {"cell": {"a": 7.07, "c": 6.655}, "sites": [["Ta", "3d", 0.135, 0.865, 0], ["Te", "1a", 0, 0, 0.3202], ["Br", "1b", "1/3", "2/3", 0.7782], ["Br", "3d", 0.5014, 0.4986, 0.2089], ["Cl", "3d", 0.8361, 0.1639, 0.7665]], "relaxed_in": "r²SCAN+rVV10", "starting_structure": "a calculated one, made by putting other elements into a structure from the Materials Project or the Crystallography Open Database and relaxing it with the learned potential PET-OMat"}, "values": {"refractive_index_at_long_wavelengths": 2.53, "electronic_permittivity": 6.4, "refractive_index_at_589_nm": 2.38, "refractive_index_at_589_nm_by_polarisation": {"across c": 2.29, "along c": 2.56}, "birefringence_at_long_wavelengths": 0.303, "birefringence_at_589_nm": 0.261, "abbe_number": null, "onset_of_direct_absorption_at_1_per_μm_eV": 1.55, "onset_above_band_gap_eV": 0.0, "onset_of_direct_absorption_at_10_per_μm_eV": 1.91, "direct_absorption_at_589_nm_per_μm": 4.7, "efficiency_of_an_ideal_solar_cell_0.5_μm_thick_by_direct_absorption_percent": 26.8}, "ground_state": {"method": "r²SCAN+rVV10", "program": "dft", "energy_above_hull_meV_per_atom": 1, "magnetic_order": "none"}, "notes_on_the_results": {"notes": ["Every transition is moved up by 0.59 eV, which makes the least direct gap 1.55 eV, as in HSE06. That is also its band gap.", "The transition across r²SCAN+rVV10's least direct gap, at M, is weak: its Kane energy 2|p|²/m is 0.11 eV, as a mean over polarisations (0.16 across c and 0.00 along c). The first transition at that point whose mean Kane energy is 1 eV or more lies 2.61 eV higher.", "Some polarisation reaches 1 per μm at 1.55 eV, and each has done so by 2.45 eV. But they don't all reach it at once until 2.60 eV. By axis, it is first reached at 1.55 eV across c and 2.44 eV along c.", "Up to 9 eV, the mean ε₂, smoothed by 0.1 eV, has 7 peaks, of which the lowest in energy and the most prominent are 2.5 at 1.8 eV, 2.6 at 2.8 eV, 7.1 at 3.8 eV and 6.8 at 4.8 eV.", "Light of 589 nm lies above the direct gap, so the index there is the real part of a complex one, which we haven't tested and which can change fast with the wavelength. The mean index rises by 0.0854 from 656 to 486 nm, for an Abbe number of 16.1, which doesn't count, since the crystal absorbs at or near those wavelengths.", "Sunlight (AM1.5G) offers 27.4 mA/cm² above the band gap of 1.55 eV, of which a film 500 nm thick on a mirror, with no reflection at its front, absorbs 23.4. With only the radiative loss of a perfect absorber with that gap, a film's efficiency would be 26.8%.", "The remaining notes are on the crystal's structure and ground state.", "At its size, the gap in r²SCAN+rVV10 is typically 20 to 40% too narrow, by our tests, and can be under half the real one."]}, "run_times": {"this_property": ["HSE06 single point with band energies (11 atoms, 4×4×4 k-mesh, bands at 2 k-points): 41 s on 16 vCPUs (Intel Xeon).", "r²SCAN+rVV10 single point with independent-particle optics (11 atoms, 150 k-points, 120 bands, k·p interpolation between the k-points): 2.5 min on 4 vCPUs (Intel Xeon).", "r²SCAN+rVV10 single point with independent-particle optics (11 atoms, 150 k-points, 1 k-point for the optics, 33 empty bands): 78 s on 4 vCPUs (Intel Xeon).", "Together these used 26 vCPU-minutes."]}}